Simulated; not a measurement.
{"formula": "Fe2VS4", "space_group": "Cm", "property": "magnetic ordering temperature, exchange couplings and magnons", "method": {"name": "r²SCAN linear response, with a classical Monte Carlo", "program": "The DFT code and UppASD 6.0.2"}, "notes": ["These values belong to the calculated collinear order, which may well not be the real one, and another order would have others.", "The spins are turned slightly, with all the electrons free to relax, and the energy is mapped on E = −Σ J e·e over pairs of unit vectors, so a positive J favours parallel spins.", "The model leaves out anisotropy, which can hold a collinear order against a small gain.", "The Curie–Weiss temperature is much rougher than an ordering temperature, and can have the wrong sign where couplings compete.", "A coupling's neighbours are the number of such pairs that an atom of its first site has, on average.", "An element's sites are numbered as they come in the structure.", "The remaining notes are on the crystal's structure and ground state.", "r²SCAN's large moments can open a gap in a chalcogenide or pnictide of Fe, Co or Ni that is really a metal, as FeSe is, though a real gap may also be over twice as wide.", "r²SCAN can choose the wrong magnetic order, or give one to a crystal that really has none."], "caution": "Some of these results are doubtful; see the notes after them.", "structure": {"cell": {"a": 12.536, "b": 3.454, "c": 5.974, "beta": 116.49}, "sites": [["Fe", "2a", 0, 0, 0], ["Fe", "2a", 0.2631, 0, 0.3152], ["V", "2a", 0.5137, 0, 0.5993], ["S", "2a", 0.1422, 0, 0.8535], ["S", "2a", 0.3743, 0, 0.7607], ["S", "2a", 0.6235, 0, 0.3295], ["S", "2a", 0.8946, 0, 0.2851]], "relaxed_in": "r²SCAN", "starting_structure": "a calculated one from the Alexandria database"}, "values": {"neel_temperature_K": null, "mean_field_temperature_K": null, "curie_weiss_temperature_K": -1240, "model_keeps_the_order": false, "magnon_bandwidth_meV": null, "mean_spins_with_what_they_induce_μB": {"Fe1": 3.99, "Fe2": 4.04, "V": 1.81}, "chief_couplings": [{"pair": "Fe2–V", "distance_Å": 2.83, "neighbours": 1, "spins": "opposed", "J_meV": -79.9}, {"pair": "Fe2–V", "distance_Å": 4.37, "neighbours": 2, "spins": "parallel", "J_meV": -10.7}, {"pair": "Fe1–Fe2", "distance_Å": 2.98, "neighbours": 1, "spins": "opposed", "J_meV": -30.6}, {"pair": "Fe1–Fe2", "distance_Å": 4.21, "neighbours": 2, "spins": "parallel", "J_meV": -39.8}, {"pair": "Fe1–Fe2", "distance_Å": 4.51, "neighbours": 2, "spins": "opposed", "J_meV": -22.8}, {"pair": "Fe1–Fe2", "distance_Å": 4.56, "neighbours": 2, "spins": "opposed", "J_meV": -22.0}, {"pair": "Fe1–V", "distance_Å": 3.02, "neighbours": 2, "spins": "opposed", "J_meV": -79.9}, {"pair": "Fe1–Fe1", "distance_Å": 3.45, "neighbours": 2, "spins": "parallel", "J_meV": -15.8}, {"pair": "Fe2–Fe2", "distance_Å": 3.45, "neighbours": 2, "spins": "parallel", "J_meV": 2.3}, {"pair": "V–V", "distance_Å": 3.45, "neighbours": 2, "spins": "parallel", "J_meV": -22.9}]}, "ground_state": {"method": "r²SCAN", "program": "dft", "energy_above_hull_meV_per_atom": 47, "magnetic_order": "antiferromagnetic"}, "notes_on_the_results": {"notes": ["In this calculation it is an insulator, with a gap of 0.19 eV. That is judged on a k-mesh, between whose points so narrow a gap may close. The moment on S2 (0.26 μB) counts as induced, and not as a spin. Induced moments are by Hirshfeld's partitioning.", "All of one atom's couplings add up to: Fe1 +165, Fe2 +66.2, V +171 meV. In such a sum each counts as positive where it favours this order. The model fades them out between 7 and 14 Å, and each sum is of the faded ones, though the chief couplings are given whole. Couplings that aren't listed change these sums markedly. In the model, parallel spins lie 239 meV per spin above this order, with the structure held.", "Cooled in UppASD, the model ends in a spiral or canted state, 10 meV per spin below this order. That gain is 13.5% of the cooled state's energy. In that state the Fe2–V pairs at 2.83 Å that are opposed in this order have a mean cosine of +0.01, and the Fe1–Fe2 pairs at 4.21 Å that are parallel in this order have a mean cosine of −0.86.", "In a classical Monte Carlo (UppASD) the cooled state orders at 324 K, against 694 K in mean field. Since that state isn't the collinear order that was calculated, neither of its temperatures is given as a value. Couplings from small turns may not hold so far from the calculated order, so they suggest only that turning some spins would lower it.", "The response is on a k-mesh of 135 points, with a smearing of 0.05 eV. The DFT code warned that this smearing is too wide for a gap on that mesh, so the couplings may be far from those at 0 K.", "With the same couplings, quantum spins that all had one S would have mean-field and Curie–Weiss temperatures (S + 1)/S times as large as these classical ones. But the model's moments differ in size, and if the real spins do too, no such factor holds.", "For Cr, Mn, Fe and Ni, r²SCAN's couplings are usually too strong (judging by Alaei et al., arXiv:2504.15764). Classical spins order too low, which partly hides that in the temperature.", "The remaining notes are on the crystal's structure and ground state.", "Against the structure on which the magnetic orders were first compared, the lowest one's relaxation strains the crystal by up to 1.9% and shifts atoms by up to 0.10 Å."]}, "run_times": {"this_property": ["r²SCAN single point (14 atoms, 100 k-points, spin-polarised, light settings): 10 s on 16 vCPUs (AMD EPYC).", "r²SCAN single point with exchange couplings (14 atoms, 135 k-points, spin-polarised): 3.0 min on 16 vCPUs (Intel Xeon).", "UppASD, classical Heisenberg Monte Carlo temperature scan with the model's ground state (6 spins and 898 couplings per cell, supercells of some thousands of spins): 4.8 min on 2 vCPUs (AMD EPYC).", "Together these used 60 vCPU-minutes."]}}